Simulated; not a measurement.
{"formula": "KGdZnSe3", "space_group": "Cmcm", "property": "magnetic ground state among collinear orders", "method": {"name": "r²SCAN+rVV10", "program": "dft", "known_error": "On compounds whose moments are Gd's in our tests, it told rightly whether a magnet has a net moment or is an antiferromagnet in 74 of 88, and gave a net moment to 14 of the 68 antiferromagnets. Its competing phases and elements may have used any of our builds. Put on one zero, their energies agreed within 0.13 meV per atom in nine of ten, but about one magnetic run in fifty ended in another state."}, "notes": ["The moments are spins alone, and a site's is that within a sphere whose radius is about 0.4 of its atom's shortest bond.", "The gap in r²SCAN+rVV10 is typically 20 to 30% too narrow, by our tests."], "caution": "Some of these results are doubtful; see the notes after them.", "values": {"magnetic_order": "antiferromagnetic", "kind_of_order_is_decided_in_this_method": true, "net_moment_μB_per_formula_unit": 0.0, "site_moments_μB": {"Gd": [6.98, -6.98]}, "list_of_orders": [{"order": "the ground state's order (spins opposed in all of the Gd–Gd pairs at 4.13 Å, all at 5.48 Å and half at 7.48 Å)", "energy_meV_per_magnetic_atom": -2.3}, {"order": "spins opposed in all of the Gd–Gd pairs at 4.13 Å, half at 5.48 Å and half at 7.48 Å", "energy_meV_per_magnetic_atom": -1.7}, {"order": "spins opposed in all of the Gd–Gd pairs at 4.13 Å, none at 5.48 Å and half at 7.48 Å", "energy_meV_per_magnetic_atom": -1.2}, {"order": "spins opposed in none of the Gd–Gd pairs at 4.13 Å, all at 5.48 Å and all at 7.48 Å", "energy_meV_per_magnetic_atom": -1.0}, {"order": "parallel spins", "energy_meV_per_magnetic_atom": 0}]}, "structure": {"cell": {"a": 4.128, "b": 14.38, "c": 10.968}, "sites": [["K", "4c", 0, 0.2537, 0.25], ["Gd", "4a", 0, 0, 0], ["Zn", "4c", 0, 0.5381, 0.25], ["Se", "4c", 0, 0.9339, 0.25], ["Se", "8f", 0, 0.3694, 0.5655]], "relaxed_in": "r²SCAN+rVV10", "starting_structure": "a calculated one from the Alexandria database"}, "ground_state": {"method": "r²SCAN+rVV10", "program": "dft", "energy_above_hull_meV_per_atom": 19}, "notes_on_the_results": {"notes": ["By their coarse meshes of k-points, the list's energies can be several meV off.", "Spins are opposed in all of the Gd–Gd pairs at 4.13 Å and in all at 5.48 Å. The spins form alternating (112) layers, 3.2 Å apart. The pairs that Se bridges at over 140° are Gd–Se–Gd at 5.48 Å (142°), all opposed.", "This is the lowest state found from nine collinear starts. The list's distances and energies, per Gd, are from rougher runs with fewer k-points, on the structure relaxed from parallel spins. With the full k-points, and relaxed only where that promised a gain, this state lies 2.1 meV per Gd below parallel spins. Relaxing this order promised next to no gain, so its structure is the one to which the parallel start relaxed. The list leaves out further states, from −1.0 up."]}}